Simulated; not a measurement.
{"formula": "Sr2PdZn3", "space_group": "Fmmm", "property": "orbital make-up of the electronic states", "method": {"name": "r²SCAN, with Löwdin's projections of the states", "program": "our DFT code", "known_error": "In our tests on 61 crystals, our DFT code and VASP agreed within 0.05 eV on a centre and 1 point on a share nine times in ten, but another choice of orbitals often changes a share by 10 to 60% of itself, and typically moves a centre by 0.1 eV, or by 0.3 for an early metal's d and 0.7 for a metal's p."}, "notes": ["Our DFT code projects the states on free atoms' orbitals, made orthogonal by Löwdin's method, and our own script averages over energy, so counts and shares are approximate.", "A shell's centre is the mean energy of the middle 80% of its filled states, over all its element's atoms, and its marks are the means around their 10% and 90% points. Its count includes its share of the bonds, so a formally empty shell has one too.", "In our tests against measurement (in arXiv:1505.05245 and arXiv:2007.11150), r²SCAN put the d states of Zn and Cd 1.6 to 3.2 eV too high.", "Energies are from the Fermi level, and states are counted down to −12 eV, or −17 for Zn 3d. A shell may have gaps between its marks, so its centre is a mean and needn't be a level. Weight in a distant band can pull a mark far out, and the centre too.", "Densities of states are of both spins, and are converged to about 5%, except beside narrow peaks and in dips. Those at the Fermi level are averaged over about 0.1 eV, so beside a steep edge they take in its tail.", "The empty d shell of Sr is projected on for the shares, and not for the counts.", "The d shell of Sr is wide enough to take in part of the neighbours' states, so its weight at the Fermi level can be too high."], "caution": "Some of these results are doubtful; see the notes after them.", "structure": {"cell": {"a": 8.545, "b": 8.915, "c": 15.425}, "sites": [["Sr", "8f", 0.25, 0.25, 0.25], ["Sr", "8g", 0.2448, 0, 0], ["Pd", "8i", 0, 0, 0.1664], ["Zn", "8i", 0, 0, 0.3315], ["Zn", "16m", 0, 0.248, 0.0838]], "relaxed_in": "r²SCAN", "starting_structure": "a calculated one from the Alexandria database"}, "values": {"filled_shells": {"Pd 4d": {"electrons_per_atom": 9.7, "centre_eV": -2.81, "lower_mark_eV": -3.6, "upper_mark_eV": -2.2}, "Zn 3d": {"electrons_per_atom": 10.0, "centre_eV": -7.41, "lower_mark_eV": -7.7, "upper_mark_eV": -7.1}}, "states_at_the_fermi_level_per_eV_per_atom": 0.47, "mean_states_per_eV_per_atom_in_ranges_from_the_fermi_level": {"−1.5 to 0 eV": 0.39, "−0.3 to 0 eV": 0.53, "0 to 0.3 eV": 0.55, "0 to 1.5 eV": 0.64}, "shares_at_the_fermi_level_percent": {"Sr 4d": 40, "Pd 4d": 4, "Zn 3d": 1, "the rest": 55}, "states_at_the_fermi_level_per_eV_per_atom_of_its_element": {"Sr 4d": 0.56, "Pd 4d": 0.12, "Zn 3d": 0.006}}, "ground_state": {"method": "r²SCAN", "program": "our DFT code", "energy_above_hull_meV_per_atom": 16, "magnetic_order": "none"}, "notes_on_the_results": {"notes": ["Within 1.5 eV of the Fermi level the density of states, per eV and atom and averaged over about 0.1 eV, is highest (0.74) at +0.60 eV. Within 1.5 eV of the Fermi level it is lowest (0.27) at −1.00 eV.", "The rest of the states lies in shells that aren't named, such as most elements' outer s, or in no orbital, as between the atoms. At the Fermi level it is so large that the named shells are a poor description. Most metals' empty p shells aren't projected on, so their neighbours' counts and shares take in part of that weight.", "The remaining notes are on the crystal's structure and ground state.", "Another structure of this formula, one from Alexandria in space group Pmm2, lies 6 meV per atom below the crystal."]}, "run_times": {"this_property": ["Our DFT code, r²SCAN single point with density of states, 2 runs (12 atoms, 6×6×6 k-mesh, 12×12×12 k-mesh for the density of states): 39 to 47 s each on 16 vCPUs (AMD EPYC).", "Of these, the runs added for the analysis of the shells (methods run: r²SCAN) used 13 vCPU-minutes.", "Of these, the runs added for the analysis of the Fermi level (methods run: r²SCAN) used 10 vCPU-minutes.", "A calculation may also rest on runs that weren't added for it."]}}